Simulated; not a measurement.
{"formula": "KCdMnBr5", "space_group": "C2/c", "property": "effective masses", "method": {"name": "r²SCAN+U+rVV10 without spin–orbit coupling or phonons, as the bare bands' conductivity masses, averaged over each edge's carriers at 300 K", "program": "The DFT code and BoltzTraP2 26.3.1"}, "notes": ["A carrier's mass is the harmonic mean over directions.", "The distance to the next band is the least at one k-point, among the states within 0.1 eV of the edge.", "The moments are held in their order, which a real crystal may have lost at 300 K. Another order, even of nearly the same energy, can halve or double a heavy mass.", "These masses can depend strongly on the U, and with the same U two codes differed by a quarter in one of our tests. Real carriers in such a crystal may hop as small polarons, which are left out.", "The remaining notes are on the crystal's structure and ground state.", "In our tests on five chlorides and bromides, the gap in r²SCAN with a U was up to 1.5 eV too narrow.", "r²SCAN+U+rVV10 can choose the wrong magnetic order, or give one to a crystal that really has none."], "caution": "Some of these results are doubtful; see the notes after them.", "values": {"electron_mass_mₑ": 0.5, "electron_masses_by_direction_mₑ": {"at 13° from [10−1]": 0.41, "along b": 0.56, "at 17° from [101]": 0.58}, "electron_density_of_states_mass_mₑ": 0.48, "effective_density_of_conduction_states_at_300_K_per_cm3": 8.5e+18, "distance_to_the_next_conduction_band_of_its_spin_eV": 0.48, "hole_mass_mₑ": 5.1, "hole_masses_by_direction_mₑ": {"at 6° from [101]": 2.5, "at 2° from [10−1]": 9.3, "along b": 14}, "hole_density_of_states_mass_mₑ": 6.5, "effective_density_of_valence_states_at_300_K_per_cm3": 4.1e+20, "distance_to_the_next_valence_band_of_its_spin_eV": 0.0}, "structure": {"cell": {"a": 9.121, "b": 12.329, "c": 9.747, "beta": 111.43}, "sites": [["K", "4e", 0, 0.3527, 0.25], ["Cd", "4a", 0, 0, 0], ["Mn", "4e", 0, 0.6837, 0.25], ["Br", "4e", 0, 0.0873, 0.25], ["Br", "8f", 0.1285, 0.2024, 0.6141], ["Br", "8f", 0.1835, 0.4328, 0.9536]], "relaxed_in": "r²SCAN+U+rVV10 (U = 1.7 eV on Mn)", "starting_structure": "a calculated one from the Alexandria database"}, "ground_state": {"method": "r²SCAN+U+rVV10", "program": "dft", "energy_above_hull_meV_per_atom": 60, "magnetic_order": "antiferromagnetic"}, "notes_on_the_results": {"notes": ["The magnetic cell is twice as large as the crystal's primitive cell. That folds the bands, so the next band can be the same one, brought from another wavevector."], "on_the_method": {"known_error": "We have no test on magnets or on bands as narrow as its holes', whose masses depend strongly on the functional and the U, and whose real carriers often hop as small polarons."}}, "run_times": {"this_property": ["r²SCAN+U+rVV10 single point with band energies, 7 runs (32 atoms, 48 k-points, spin-polarised): from 91 s (bands at 22 k-points) to 5.6 min (bands at 160 k-points) on 16 vCPUs (Intel Xeon), summing to 31 min.", "BoltzTraP2, band interpolation and Boltzmann transport (32 atoms, 24 bands, 392 irreducible k-points): 5 s on 4 vCPUs (Intel Xeon).", "Together these used 8.4 vCPU-hours."]}}